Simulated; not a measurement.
{"formula": "CrCoB3", "space_group": "Cmcm", "property": "magnetic ground state among collinear orders", "method": {"name": "r²SCAN", "program": "dft", "known_error": "On metals of V to Ni other than oxides and halides in our tests, it told rightly whether a magnet has a net moment or is an antiferromagnet in 82 of 96, made strong magnets' net moments 14% too large on average, and gave moments to 13 of 22 that have no magnetic order. Its competing phases and elements may have used any of our builds. Put on one zero, their energies agreed within 0.13 meV per atom in nine of ten, but about one magnetic run in fifty ended in another state."}, "notes": ["The moments are spins alone, and a site's is that within a sphere whose radius is about 0.4 of its atom's shortest bond.", "r²SCAN puts the magnetic metals Cr, Fe and Co too low in energy beside many of their compounds, so one that has been made can seem unstable, most of all where that element is among its competing phases.", "Plain r²SCAN's moments in the antiferromagnetic metals that we tested were about right where the measured ones are large, but 1 to 2 μB too high where those are about 2 μB or less. Plain r²SCAN also gives moments, small or large, to many metals that have no magnetic order."], "caution": "Some of these results are doubtful; see the notes after them.", "structure": {"cell": {"a": 2.961, "b": 17.346, "c": 2.988}, "sites": [["Cr", "4c", 0, 0.0739, 0.25], ["Co", "4c", 0, 0.7958, 0.25], ["B", "4c", 0, 0.3761, 0.25], ["B", "4c", 0, 0.4751, 0.25], ["B", "4c", 0, 0.6785, 0.25]], "relaxed_in": "r²SCAN", "starting_structure": "a calculated one, made by putting other elements into a structure from the Materials Project or the Crystallography Open Database and relaxing it with the learned potential PET-OMat"}, "values": {"magnetic_order": "antiferromagnetic", "kind_of_order_is_decided_in_this_method": true, "net_moment_μB_per_formula_unit": 0.0, "site_moments_μB": {"Cr": [1.68, -1.68], "Co": [0.5, -0.5]}, "list_of_orders": [{"order": "the ground state's order (spins opposed in none of the Cr–Cr pairs at 2.97 Å, all at 2.99 Å and half at 6.40 Å)", "energy_meV_per_magnetic_atom": -28}, {"order": "spins opposed in all of the Cr–Cr pairs at 2.97 Å, 1/4 at 2.99 Å and half at 6.40 Å", "energy_meV_per_magnetic_atom": -18.5}, {"order": "spins opposed in none of the Cr–Cr pairs at 2.97 Å, half at 2.99 Å and half at 6.40 Å", "energy_meV_per_magnetic_atom": -7.4}, {"order": "spins opposed in none of the Cr–Cr pairs at 2.97 Å, half at 2.99 Å and all at 6.40 Å", "energy_meV_per_magnetic_atom": -6.0}, {"order": "parallel spins", "energy_meV_per_magnetic_atom": 0}]}, "ground_state": {"method": "r²SCAN", "program": "dft", "energy_above_hull_meV_per_atom": 6}, "notes_on_the_results": {"notes": ["By their coarse meshes of k-points, the list's energies can be several meV off.", "Spins are opposed in half of the Co–Co pairs at 2.64 Å and in none of the Co–Cr pairs at 2.71 Å.", "This is the lowest state found from 14 collinear starts. The list's distances and energies, per Cr or Co atom, are from rougher runs with fewer k-points, on the structure relaxed from parallel spins. With the two compared states relaxed and with the full k-points, this state lies 34 meV per Cr or Co atom below parallel spins. The list leaves out further states, from −2.9 up."]}}